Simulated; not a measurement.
{"formula": "Sm4GaSbS9", "space_group": "Aea2", "property": "a lanthanide's 4f levels, the gap with them, and whether a valence holds", "method": {"name": "r²SCAN+U on the 4f shell, starting from the crystal as relaxed in r²SCAN", "program": "our DFT code", "settings": {"U": 5, "valence": 3}, "run_in": "r²SCAN+U, with Sm³⁺ and U = 5 eV", "in_general": "The crystal is recalculated, unmoved, with U on the 4f electrons, their spins usually parallel, without spin–orbit coupling or multiplets. Gaps are mostly too narrow: at U = 5 eV, EuO gets 0.3 eV in its measured cell, against 0.9 measured (Steeneken, arXiv:1203.6771), and less if relaxed without U. Trivalent ions' 4f levels lie too low against anions' states (empty ones by 1.5–2.5 eV in four oxides), widening Ce³⁺'s gaps. Our DFT code or VASP gives the states and their weights on the 4f shell, and our own scripts steer the shell to its valence and read the levels from those weights.", "caveats": ["This method tends to put a trivalent ion's 4f levels too low against an anion's states. At U = 5 eV, measured gaps put that error at 1.5 to 2.5 eV for the empty levels of four oxides. Filled levels seem at least as far off, and the error may be different beside other anions.", "The U of 5 eV was chosen here among published values, partly by the measured gaps of the lanthanides' sesquioxides, which may have included this crystal.", "Our PAW files hold the 4f electrons of Sm in the core, as those of a trivalent ion, so its 4f moments and levels are left out unless a method treats that shell by name."]}, "values": {"band_gap_with_the_4f_electrons_by_r²SCAN+U_in_eV": 1.08, "position_of_the_highest_filled_4f_level_by_r²SCAN+U_in_eV": -4.9, "position_of_the_lowest_empty_4f_level_by_r²SCAN+U_in_eV": 1.3, "whether_the_4f_shell_keeps_its_valence_in_r²SCAN+U": true}, "structure": {"cell": {"a": 13.695, "b": 14.084, "c": 14.335}, "sites": [["Sm", "8b", 0.1, 0.1726, 0], ["Sm", "8b", 0.1042, 0.1105, 0.45], ["Sm", "8b", 0.1836, 0.1663, 0.7178], ["Sm", "8b", 0.1864, 0.391, 0.4904], ["Ga", "8b", 0.0917, 0.3956, 0.2271], ["Sb", "8b", 0.1137, 0.4218, 0.7636], ["S", "4a", 0, 0, 0.0067], ["S", "4a", 0, 0, 0.6375], ["S", "8b", 0.0081, 0.1922, 0.8203], ["S", "8b", 0.0692, 0.2533, 0.5752], ["S", "8b", 0.0806, 0.0927, 0.2533], ["S", "8b", 0.1001, 0.4094, 0.9342], ["S", "8b", 0.1883, 0.303, 0.1328], ["S", "8b", 0.1986, 0.4863, 0.3133], ["S", "8b", 0.2454, 0.2332, 0.3853], ["S", "8b", 0.2473, 0.0581, 0.0702]], "relaxed_in": "r²SCAN", "starting_structure": "a measured one from the Crystallography Open Database"}, "notes_on_the_results": {"notes": ["4f levels: our DFT code calculated the crystal again in r²SCAN+U, with U − J = 5 eV on Sm's 4f electrons, which are in the valence, without spin–orbit coupling and without moving an atom. It started Sm as Sm³⁺, 4f⁵, with all 4f spins parallel. Its U acts on the neutral atom's orbitals, made orthogonal to their neighbours'.", "The shell keeps that count. Its empty orbitals take 0.11 electrons more, by mixing with the neighbours' states.", "The highest filled 4f level is centred 4.9 eV below the top of the filled states that are less than half 4f, and the lowest empty one 1.3 eV above that top. This method tends to put a trivalent ion's 4f levels too low against an anion's states. At U = 5 eV, measured gaps put that error at 1.5 to 2.5 eV for the empty levels of four oxides. Filled levels seem at least as far off, and the error may be different beside other anions.", "Band gap with the 4f electrons: 1.08 eV, from states that are 4% 4f to states that are 96% 4f. Between the states that are less than half 4f, it is about 2.4 eV.", "The spin moment on Sm, by Hirshfeld's partition, is 5.07 μB, and the net spin moment 20.00 μB per formula unit. By Hund's rules the free ion has an orbital moment too, which is left out here, and which opposes the spin, for J = 5/2 and gJ = 0.71 μB.", "Which orbitals start filled was chosen by a search in PBEsol+U, which doesn't prove that no filling is lower.", "That search and a first r²SCAN+U run were in our DFT code. The final run began from the first one's filling, and was free to descend from it to a nearby lower state. It did so, to another filling.", "Our comparisons with measurement were made on an earlier build, with other PAW data, and haven't been repeated on this one."]}, "run_times": {"this_calculation": ["Our DFT code, r²SCAN+U ground state and band edges, after a search of 4f occupations in PBEsol+U (60 atoms, 4 k-points, spin-polarised): 53 min on 32 vCPUs (AMD EPYC).", "Our DFT code, r²SCAN+U ground state and band edges, from the first run's 4f occupations (60 atoms, 4 k-points, spin-polarised): 2.1 min on 16 vCPUs (Intel Xeon).", "Together these used 29 vCPU-hours."]}}